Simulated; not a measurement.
{"formula": "Cs2Nb3F9", "space_group": "C2/m", "property": "relaxed structure and formation energy", "method": {"name": "r²SCAN", "program": "dft", "known_error": "On oxides and halides in our tests, it missed measured formation enthalpies by 0.07 eV per atom and volumes by 1% on average. Its competing phases and elements may have used any of our builds. Put on one zero, their energies agreed within 0.13 meV per atom in nine of ten, but about one magnetic run in fifty ended in another state."}, "notes": ["The hull is built from a list of measured and predicted phases of these elements, in the same method. Most of those were relaxed by a learned potential and then loosely by DFT, which in a few left the potential's cell as it was.", "In our tests the cohesive energies of 22 transition metals missed by 0.4 eV per atom on average, and a compound carries its elements' errors in proportion.", "A label such as Nb1 counts that element's sites, in the structure's order.", "The formation energy is relative to bcc Cs, bcc Nb and F₂ molecules.", "Our list of phases has no other structure of this formula, so none was compared.", "The gap of a halide in r²SCAN is typically 25 to 35% too narrow, by our tests."], "structure": {"cell": {"a": 9.308, "b": 15.577, "c": 8.56, "beta": 117.28}, "sites": [["Cs", "8j", 0.1188, 0.1593, 0.3083], ["Nb", "4i", 0.3884, 0, 0.1458], ["Nb", "8j", 0.1463, 0.4116, 0.1493], ["F", "4g", 0, 0.3087, 0], ["F", "4i", 0.1822, 0, 0.6802], ["F", "4i", 0.2606, 0, 0.2878], ["F", "8j", 0.0349, 0.4027, 0.3135], ["F", "8j", 0.1987, 0.1825, 0.687], ["F", "8j", 0.2205, 0.0957, 0.9942]], "relaxed_in": "r²SCAN", "before_relaxation": {"source": "a calculated one from the Alexandria database", "space_group": "C2/m", "cell": {"a": 9.389, "b": 15.821, "c": 8.761, "beta": 116.36}, "sites": [["Cs", "8j", 0.1148, 0.1596, 0.3084], ["Nb", "4i", 0.3784, 0, 0.1356], ["Nb", "8j", 0.1417, 0.4118, 0.1502], ["F", "4g", 0, 0.3091, 0], ["F", "4i", 0.192, 0, 0.6784], ["F", "4i", 0.2413, 0, 0.2691], ["F", "8j", 0.0196, 0.4032, 0.3041], ["F", "8j", 0.2056, 0.1815, 0.684], ["F", "8j", 0.2156, 0.0959, 0.9835]]}}, "values": {"formation_energy_eV_per_atom": -3.038, "energy_above_hull_meV_per_atom": 0, "cohesive_energy_eV_per_atom": 5.08, "band_gap_eV": 1.68, "gap_is_direct": true, "least_direct_gap_eV": 1.68, "density_g_per_cm3": 4.31, "volume_Å3_per_atom": 19.7, "magnetic_order": "none", "dimensions_of_bonding": 3, "is_polar": false, "nearest_neighbours_Å": {"Nb–F": 2.05, "Cs–F": 2.85}, "neighbours": {"Cs": "8 F at 2.85 to 3.50 Å [3 more F at 3.78 to 3.88 Å]", "Nb1 and Nb2": "5 F at 2.05 to 2.12 Å and 4 Nb at 2.75 to 2.76 Å [NbF₅ square pyramid]", "F1 and F6": "2 Nb at 2.11 to 2.12 Å (81 to 82° apart) and 2 Cs at 3.19 to 3.38 Å", "F2": "2 Nb at 2.11 Å (82° apart)", "F3": "1 Nb at 2.05 Å and 2 Cs at 2.85 Å", "F4": "2 Nb at 2.10 Å (82° apart) and 1 Cs at 3.50 Å", "F5": "1 Nb at 2.08 Å and 3 Cs (1 at 2.98 and 2 at 3.00 Å)"}, "lowest_mixture_of_other_formulas": [{"formula": "Cs2NbF7", "space_group": "P2_1/c", "share_of_atoms": 0.714, "formation_energy_eV_per_atom": -3.379, "structure_is_by_analogy": true}, {"formula": "Nb2F5", "space_group": "Im-3m", "share_of_atoms": 0.2, "formation_energy_eV_per_atom": -3.022, "structure_is_from": "the Materials Project"}, {"formula": "Nb", "share_of_atoms": 0.086}], "energy_above_that_mixture_meV_per_atom": -20}, "notes_on_the_results": {"notes": ["DFT reaches this structure both by itself and after a learned potential has taken the relaxation's first steps. No distortion of lower symmetry was looked for, except any that an order of spins or orbitals brings, so the crystal may be unstable against one.", "Through its 5 F, each Nb shares corners with 4 Nb (Nb–F–Nb 81 to 82°). That count leaves out Cs.", "No moments survive from a start with parallel spins.", "The band gap is direct, at the zone-boundary point k = (0, 0, 0.5). The conduction bands are as low at the zone-boundary point k = (0, 1, 0), to within 0.01 eV. Here k is in the reciprocal axes of the conventional cell."]}, "run_times": {"relaxation_and_ground_state": ["The learned potential PET-MAD, first guess at the structure, which DFT may not use (28 atoms): 15 s on 4 vCPUs (AMD EPYC).", "r²SCAN single point, 2 runs (28 atoms, spin-polarised): 32 s (20 k-points) and 35 s (3×3×3 k-mesh) on 4 vCPUs (AMD EPYC).", "r²SCAN single point (28 atoms, 80 k-points): 9 s on 16 vCPUs (AMD EPYC).", "r²SCAN relaxation, 2 runs (28 atoms, 6 steps): 30 s (18 k-points) and 35 s (3×3×3 k-mesh) on 4 vCPUs (AMD EPYC).", "r²SCAN single point with band energies (28 atoms, 3×3×3 k-mesh, bands at 70 k-points): 56 s on 4 vCPUs (AMD EPYC).", "r²SCAN single point with band energies (28 atoms, 3×3×3 k-mesh, bands at 40 k-points): 13 s on 16 vCPUs (Intel Xeon).", "Together these used 19 vCPU-minutes."]}}